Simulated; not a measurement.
{"formula": "CuInW2O8", "space_group": "C2/c", "property": "point defect", "of": {"defect": "W vacancy"}, "method": {"name": "r²SCAN supercell at one k-point, searched from several starting structures in PBEsol, relaxed in VASP, given its energies by single points in our DFT code, corrected for its size, and set against HSE06's band edges", "program": "VASP 6.6.1 for the supercells' structures, with our DFT code for their energies, our DFT code for the band edges and the permittivity, and pydefect 0.10.1 for the correction", "known_error": "This sort of defect wasn't checked systematically, but donors' levels deeper than 0.1 eV were 0.4 eV from measured ones on average, and anion vacancies' 0.6 eV; formation energies were 0.5 eV off for Schottky and Frenkel pairs, nearly all in halides, and a like calculation of neutral oxygen vacancies was 0.8 eV off. All those tests but the oxygen vacancies' had VASP's energies for the supercells, and not our DFT code's. The cells weren't relaxed again in our DFT code, which would usually change the energies only slightly."}, "notes": ["Charges from +2 to −6 were calculated, in a supercell of 96 atoms whose images lie 9.9 Å apart. There, at one mean-value k-point, away from Γ, VASP relaxed 74 defect structures with PBEsol, and then, with r²SCAN, the best at each charge that the defect held. A relaxation stops, often at its first step in the second functional, once it is predicted to gain under 4 meV more in the first or 8 meV in the second, and that gain is counted. One that runs out of steps may have up to 50 meV left. The size correction (after Kumagai and Oba) uses a static permittivity of 14 to 22 by axis.", "The remaining notes are on the crystal's structure and ground state.", "r²SCAN puts Cu's and Ag's filled d levels too high, so such a compound's gap is typically 0.8 to 1.5 eV too narrow, and can close."], "caution": "Some of these results are doubtful; see the notes after them.", "values": {"host_band_gap_eV": 1.68, "stable_charges": [-3, -4, -5, -6], "further_charges_may_be_stable": true, "transition_levels": [{"charges": "-3/-4", "above_valence_band_eV": null, "below_conduction_band_eV": null}, {"charges": "-4/-5", "above_valence_band_eV": null, "below_conduction_band_eV": null}, {"charges": "-5/-6", "above_valence_band_eV": 1.63, "below_conduction_band_eV": 0.05}], "formation_energy_with_fermi_level_at_valence_band_top_eV": {"-3": null, "-4": null, "-5": 6.11, "-6": 7.74}, "formation_energy_with_fermi_level_in_mid_gap_eV": 1.9, "growth_for_these_energies": {"favours_the_defect": "most", "chemical_potentials_from_elements_at_0_K_eV": {"W": -5.21}, "in_equilibrium_with": ["solid CuO from the Materials Project", "solid WO₃ from the Materials Project", "solid In₂WO₆ (structure by analogy)"]}, "opposite_growth": {"chemical_potentials_from_elements_at_0_K_eV": {"W": -4.05}, "in_equilibrium_with": ["elemental Cu", "solid WO₃ from the Materials Project", "solid In₂WO₆ (structure by analogy)"], "adds_to_formation_energy_eV": 1.16}, "unpaired_electrons": {"-4": 2, "-5": 1, "-6": 0}}, "structure": {"cell": {"a": 9.583, "b": 11.667, "c": 4.97, "beta": 91.46}, "sites": [["Cu", "4e", 0, 0.1554, 0.25], ["In", "4e", 0, 0.6619, 0.25], ["W", "8f", 0.2412, 0.0883, 0.7474], ["O", "8f", 0.1187, 0.1877, 0.5963], ["O", "8f", 0.1292, 0.3178, 0.1024], ["O", "8f", 0.1454, 0.4474, 0.5618], ["O", "8f", 0.1419, 0.0502, 0.0563]], "relaxed_in": "r²SCAN", "starting_structure": "a measured one from the Crystallography Open Database"}, "ground_state": {"method": "r²SCAN", "program": "our DFT code", "energy_above_hull_meV_per_atom": 0, "magnetic_order": "none"}, "notes_on_the_results": {"notes": ["Aligned by the mean electrostatic potential, HSE06's valence-band top lies 0.67 eV below r²SCAN's, and its conduction-band bottom 0.21 eV above r²SCAN's, whose gap is 0.80 eV with the supercell's settings. These values leave out spin–orbit coupling, which hardly changes the ground state's gap. Unless it is said below, a deep level stays put while those edges move, so its depth changes by that edge's shift.", "The formation energies and levels are from single points in our DFT code with r²SCAN, at the same k-point, on the structures that VASP relaxed: the perfect cell's and the defect's at charges of 0, −1, −2, −3, −4, −5 and −6, and also as the trapped hole distorts it. The elements' energies are our DFT code's too, as the chemical potentials are. The structures, the spins, the orbitals that decide which states count, the band masses and the relaxation that follows a capture are VASP's. So are r²SCAN's own gap and band edges above.", "The level (−3/−4) isn't given: a further hole may well be held like the one before it, but this method can't show how deeply. It isn't known whether the defect can turn positive. At a charge of −4 the hole has a wide orbital made of the band's own states, so that hole's energy is counted from the valence-band top, and moves with it from r²SCAN to HSE06. It isn't clear whether one of its orbitals shifts with a band edge from r²SCAN to HSE06, which leaves its level (−4/−5) unsettled.", "At a charge of −6, one In atom nearby moves 3.5 Å, into the empty site, and then has 6 O at 2.03 to 2.38 Å. At a charge of −5, with one unpaired electron and 53% of the atoms' spin on two Cu, one In atom nearby moves 3.5 Å, into the empty site, and then has 6 O at 2.04 to 2.37 Å. At a charge of −4, with two unpaired electrons and 55% of the atoms' spin on four Cu, one In atom nearby moves 3.5 Å, into the empty site, and then has 6 O at 2.04 to 2.38 Å.", "At a charge of −4 the defect can capture an electron from the conduction-band bottom, which frees 1.12 eV. Its luminescence isn't settled, since its level (−4/−5) turns on whether one of its orbitals moves with a band edge, which is in doubt, so these numbers are only for information. The atoms then move, by 0.9 amu^½ Å in mass-weighted distance, and give 0.19 eV to phonons, so the emission peaks at 0.93 eV. Of that relaxation, 0.17 eV is the correction for the cell's size, mostly for the ions' polarisation beyond it. The motion and its forces are only those within the cell. They relax too little within the cell for the phonons' energy to be told from noise, but by a classical estimate the band is 0.23 eV wide at half its height at 300 K. As it came, that energy is 73 meV, for a Huang–Rhys factor of 2.6, which is only for information. The two states' parabolas cross 1.1 eV up, which is the classical barrier to capture without light. Any error in HSE06's gap passes into these energies.", "At a charge of −1, −2 and −4 at least one starting structure didn't settle, or rearranged the whole cell, and is left out. At a charge of −4 or above, the vacancy's holes can bond the anions around it in many ways. So further starting structures brought those anions together, or moved one towards the empty site. The most promising new structures, if any, were also relaxed in r²SCAN, and count where it finds them clearly lower. A still lower one isn't ruled out. That near the conduction-band bottom, and at so high a charge, (−5/−6) may not lie in the gap at all, given the error of the correction for the cell's size. At a charge of −6 the correction for the cell's size is 4.0 eV. It takes the charge as a point, and hasn't been tested here at so high a charge, so what rests on that state is less sure than usual.", "These further numbers aren't settled. By r²SCAN's own states, at 0, −1, −2, −3, −4, −5 and −6, (−3/−4) lies 2.82 eV inside the valence band, (−1/−2) lies 1.30 eV inside the valence band, the metastable (0/−1) lies 0.31 eV above the valence-band top and the metastable (−2/−3) lies 0.39 eV above the valence-band top. A level so far inside a band says little of the defect, since one of its two states is then far from the lowest at its charge. A carrier in a wide orbital is counted from its band edge there, and moves with it from r²SCAN to HSE06. The energy of so spread a hole depends on the cell. At its one k-point, the perfect crystal's highest filled level lies 0.05 eV below the valence-band top.", "With the Fermi level at the conduction-band bottom, In on W's site and a distant vacancy of In together cost 1.7 eV less by VASP, so there this vacancy may turn into such a pair. Whether a charge more positive than −3 is stable isn't known, since that turns on an energy that this method can't give.", "These numbers aren't settled, and are only for information. With the Fermi level at the valence-band top, the formation energy came out at 4.71 eV or less at a charge of 0, 4.80 eV or less at −1, 5.05 eV or less at −2, 5.30 eV or less at −3 and 5.55 eV at −4. A bound isn't a run's energy, but that of the next charge with a weakly bound carrier added. Counted from the valence-band top, the runs put the level (−4/−5) at 0.56 eV.", "O₂ is taken as no richer than at 1000 K and 1 bar, and all else is at 0 K. With the Fermi level less than 0.46 eV below the conduction-band bottom its energy is below zero, so it would form until it had pushed the Fermi level back.", "The size correction reaches 4.0 eV, so the energy at a charge of −4, −5 and −6 is less sure. The level (−5/−6) lies inside r²SCAN's own conduction band, and would leave the gap if it moved with that edge to HSE06's. Each charge's spin was chosen at a k-point that splits degenerate levels, and in PBEsol unless another came close there, so a higher one may be the true one. At a charge of −6, −5 and −4 it has in effect become In on W's site beside a vacancy of In. No barrier to that change was calculated, so a plain vacancy may persist, with other levels. Only the nearest neighbours are listed, so longer bonds may be left out."]}, "run_times": {"this_property": ["Our DFT code, r²SCAN single point (24 atoms, 36 k-points): 14 s on 4 vCPUs (AMD EPYC).", "Our DFT code, HSE06 single point with band energies (24 atoms, 54 k-points, bands at 4 k-points): 4.3 min on 16 vCPUs (AMD EPYC).", "Our DFT code, r²SCAN single point with band energies (24 atoms, 90 k-points, bands at 4 k-points): 10 s on 16 vCPUs (AMD EPYC).", "Our DFT code, r²SCAN DFPT Γ-point phonons, permittivity and Born charges with their ground state (24 atoms, 80 k-points, further k-points of its own for the field's response): 4.9 min on 16 vCPUs (AMD EPYC).", "pydefect, finite-size charge corrections, 81 runs: 2 to 4 s each on 4 vCPUs, summing to 3.0 min.", "Our DFT code, r²SCAN single point, 9 runs (1 k-point): from 37 s (96 atoms) to 3.6 min (95 atoms, spin-polarised, charged cell) on 4 vCPUs (Intel Xeon), summing to 14 min.", "Our DFT code, r²SCAN single point with band energies (24 atoms, 90 k-points, bands at 14 k-points): 28 s on 4 vCPUs (Intel Xeon).", "Its runs, timed or not, include those on the perfect crystal, and any on an element, but not those behind its hull of competing phases."]}}